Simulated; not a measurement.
{"formula": "Na2NpSe3", "space_group": "C2/m", "property": "refractive index and optical absorption", "method": {"name": "r²SCAN+rVV10 by independent particles, moved to HSE06's gap, without excitons, local fields, phonons or spin–orbit coupling", "program": "dft", "known_error": "We have no test on magnets, and in our tests on 54 other crystals with direct gaps over 1.2 eV, it missed the refractive index measured below the gap by 3% on average."}, "notes": ["In a magnet one shift for all transitions is crude, and those within an ion's own shell, which colour many such crystals, are missing. With Np, spin–orbit coupling could lower the edge by anything from almost nothing to about 1.2 eV, and no value from this spectrum is corrected for that. If p, d or f levels of Np form a band edge, spin–orbit coupling mixes them, which can brighten a weak or forbidden transition, though not one that parity forbids, and can shrink the spread between polarisations. r²SCAN+rVV10 misplaces the f levels of Np, so the transitions from or to them are unreliable.", "Spin–orbit coupling, which is left out, splits a partly filled f shell, and may change the gap and this spectrum markedly.", "The onsets share the error of HSE06's gap. We have no test on such magnets, and in our tests on four magnetic dioxides of actinides HSE06 missed the measured gap by 0.3 eV on average.", "The remaining notes are on the crystal's structure and ground state.", "A partly filled 5f shell has several states in r²SCAN, and a calculation can end in one that is up to 0.1 eV per atom above the lowest, with another gap and another ranking of the magnetic orders.", "The ground state's moments on neptunium are the spins alone, without the orbital moments that spin–orbit coupling brings. The real moments on neptunium, and their order, may be quite different, or they may vanish.", "r²SCAN puts the filled 5f levels of neptunium too high and the empty ones too low, so the real gap may be much wider than r²SCAN's.", "With spin–orbit coupling a gap in r²SCAN+rVV10 is usually too narrow, so it needn't be nearer the real one than the gap without.", "r²SCAN+rVV10 can choose the wrong magnetic order, or give one to a crystal that really has none."], "caution": "The crystal's structure or ground state is in some doubt; see the notes after the results.", "values": {"refractive_index_at_long_wavelengths": 2.37, "electronic_permittivity": 5.6, "refractive_index_at_589_nm": 2.59, "refractive_index_at_589_nm_by_polarisation": {"perpendicular to the ab plane": 2.43, "at 16° from b": 2.65, "at 16° from a": 2.7}, "birefringence_at_long_wavelengths": 0.16, "birefringence_at_589_nm": 0.269, "abbe_number": null, "onset_of_direct_absorption_at_1_per_μm_eV": 2.38, "onset_above_band_gap_eV": 0.11, "onset_of_direct_absorption_at_10_per_μm_eV": 2.88, "direct_absorption_at_589_nm_per_μm": 0, "efficiency_of_an_ideal_solar_cell_0.5_μm_thick_by_direct_absorption_percent": 15.0}, "structure": {"cell": {"a": 7.228, "b": 12.516, "c": 7.22, "beta": 109.56}, "sites": [["Na", "2a", 0, 0, 0], ["Na", "2d", 0, 0.5, 0.5], ["Na", "4g", 0, 0.3399, 0], ["Np", "4h", 0, 0.1673, 0.5], ["Se", "4i", 0.2264, 0, 0.7341], ["Se", "8j", 0.2452, 0.1763, 0.2664]], "relaxed_in": "r²SCAN+rVV10", "starting_structure": "a calculated one, made by putting other elements into a structure from the Materials Project or the Crystallography Open Database and relaxing it with the learned potential PET-OMat"}, "ground_state": {"method": "r²SCAN+rVV10", "program": "dft", "energy_above_hull_meV_per_atom": 0, "magnetic_order": "antiferromagnetic"}, "notes_on_the_results": {"notes": ["Every transition is moved up by 1.09 eV, which makes the least direct gap 2.28 eV, as in HSE06. That is also its band gap, to within 0.02 eV.", "The transition across r²SCAN+rVV10's least direct gap is forbidden or nearly so: its Kane energy 2|p|²/m is under 0.01 eV. The first transition at that point whose mean Kane energy is 1 eV or more lies 1.96 eV higher.", "Some polarisation reaches 1 per μm at 2.30 eV, and at 2.42 eV all of them do, a spread of 0.12 eV. The first polarisation lies at 48° from b and the last at 50° from b, 72° apart. In between, the strongest absorption falls back to 0.93 per μm, at 2.37 eV.", "Up to 9 eV, the mean ε₂, smoothed by 0.1 eV, has peaks of 5.6 at 4.5 eV and 6.0 at 5.8 eV.", "The mean index rises by 0.1336 from 656 to 486 nm, for an Abbe number of 12.0, which doesn't count, since the crystal absorbs at or near those wavelengths.", "Sunlight (AM1.5G) offers 9.4 mA/cm² above the band gap of 2.27 eV, of which a film 500 nm thick on a mirror, with no reflection at its front, absorbs 8.3. With only the radiative loss of a perfect absorber with that gap, a film's efficiency would be 15.0%.", "The remaining notes are on the crystal's structure and ground state.", "The ground state's band edges weren't searched for again with spin–orbit coupling, so its gap with that may be too wide."]}, "run_times": {"this_property": ["HSE06 single point with band energies, 2 runs (24 atoms, 18 k-points, bands at 6 k-points, spin-polarised): 13 to 38 min each on 32 vCPUs.", "PBEsol+U single point, 2 runs (24 atoms, 4 k-points, spin-polarised): 13 s to 2.8 min each on 4 vCPUs (AMD EPYC).", "PBEsol+U search for the lowest filling of the orbitals (24 atoms, 4 k-points, spin-polarised, light settings): 5.0 min on 4 vCPUs (AMD EPYC).", "r²SCAN+rVV10 single point with independent-particle optics, with its SCF unconverged, 2 runs (24 atoms, 75 k-points, spin-polarised): 4.4 min (1 k-point for the optics, 84 empty bands) and 4.8 min (159 empty bands) on 16 vCPUs (AMD EPYC).", "r²SCAN+rVV10 single point with independent-particle optics, 2 runs (24 atoms, 75 k-points, spin-polarised): 8.2 min (1 k-point for the optics, 84 empty bands) and 45 min (159 empty bands, k·p interpolation between the k-points) on 32 vCPUs (AMD EPYC).", "Together these used 58 vCPU-hours."]}}